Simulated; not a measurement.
{"formula": "BaLu2Se4", "space_group": "Pnma", "property": "electric field gradients and quadrupole couplings", "method": {"name": "r²SCAN+rVV10", "program": "dft", "known_error": "In our tests on 74 crystals, 83 quadrupole couplings of various elements lay typically 10% from the measured ones, and within 25% four times in five, though small ones can be far off."}, "notes": ["The gradients are for atoms at rest. Vzz is the tensor's principal value of largest size. A coupling is the size of eQVzz/h, for the isotope's tabulated quadrupole moment Q (Stone, IAEA, INDC(NDS)-0833, 2021). A site's number counts its element's sites in the structure's order.", "Spin–orbit coupling is left out, which can move the gradients at and beside Lu. In our tests it moved some heavy elements' by next to nothing, and Bi's in Bi₂Se₃ by over half.", "The remaining notes are on the crystal's structure and ground state.", "The gap in r²SCAN+rVV10 is typically 20 to 30% too narrow, by our tests."], "caution": "Some of these results are doubtful; see the notes after them.", "structure": {"cell": {"a": 12.615, "b": 4.099, "c": 14.857}, "sites": [["Ba", "4c", 0.2396, 0.25, 0.1661], ["Lu", "4c", 0.0618, 0.25, 0.3914], ["Lu", "4c", 0.0797, 0.25, 0.901], ["Se", "4c", 0.0859, 0.25, 0.5759], ["Se", "4c", 0.2947, 0.25, 0.8426], ["Se", "4c", 0.3761, 0.25, 0.5252], ["Se", "4c", 0.4745, 0.25, 0.2834]], "relaxed_in": "r²SCAN+rVV10", "starting_structure": "a measured one from the Crystallography Open Database"}, "values": {"sites": {"Ba": {"Vzz_1e21_V_per_m2": 3.79, "asymmetry": 0.46, "Vzz_axis": "along b", "isotope": "137Ba", "quadrupole_coupling_size_MHz": 21.6, "highest_NQR_line_MHz": 11.2}, "Lu1": {"Vzz_1e21_V_per_m2": 3.17, "asymmetry": 0.86, "isotope": "175Lu", "quadrupole_coupling_size_MHz": 267, "highest_NQR_line_MHz": 52.7}, "Lu2": {"Vzz_1e21_V_per_m2": -1.11, "asymmetry": 0.75, "isotope": "175Lu", "quadrupole_coupling_size_MHz": 93.8, "highest_NQR_line_MHz": 18.9}, "Se1": {"Vzz_1e21_V_per_m2": 2.48, "asymmetry": 0.95}, "Se2": {"Vzz_1e21_V_per_m2": -2.1, "asymmetry": 0.16}, "Se3": {"Vzz_1e21_V_per_m2": -3.11, "asymmetry": 0.03}, "Se4": {"Vzz_1e21_V_per_m2": -2.76, "asymmetry": 0.94}}}, "ground_state": {"method": "r²SCAN+rVV10", "program": "dft", "energy_above_hull_meV_per_atom": 0, "magnetic_order": "none"}, "notes_on_the_results": {"notes": ["Where the asymmetry is near 1, Vzz's sign and axis say little."]}, "run_times": {"this_property": ["r²SCAN+rVV10 single point with electric field gradients (28 atoms, 60 k-points): 44 s on 16 vCPUs (AMD EPYC)."]}}